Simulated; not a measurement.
{"formula": "BaSrMgAsP", "space_group": "Cmc2_1", "property": "Seebeck coefficient against doping and temperature", "of": {"carriers": "electrons"}, "method": {"name": "Boltzmann equation at a constant relaxation time, on HSE06's bands with spin–orbit coupling, as our own script fitted them to its levels and r²SCAN's", "program": "The DFT code and BoltzTraP2 26.3.1", "known_error": "In our only tests with gaps over 1 eV in r²SCAN, on three oxides and TiCoSb, whose gaps reach 2.2 eV, it fell short of all 14 measured coefficients, typically by a third. Our checks add no k-points between the lines that a note describes, so a value can occasionally be off by several times what they show, above all where many bands cross near an edge, as in a supercell."}, "notes": ["Each mass is that of one parabolic band with as many electrons and the same conductivity or Seebeck coefficient.", "The values without an axis are for grains of all orientations side by side.", "While one sign of carrier conducts, the coefficient depends on how the relaxation time changes with energy, and not on its length. The second set of values has scattering in proportion to the density of states, which in doped crystals missed measurements by more, nearly always falling short, and sometimes had the wrong sign.", "Doping only moves the Fermi level in the static crystal's bands, which is crude at 10²¹ per cm³. Phonon drag and polarons are left out, and whether the crystal can be so doped or so heated isn't calculated.", "The remaining notes are on the crystal's structure and ground state.", "The gap in r²SCAN+rVV10 is typically 20 to 30% too narrow, by our tests."], "caution": "Some of these results are doubtful; see the notes after them.", "structure": {"cell": {"a": 4.463, "b": 17.176, "c": 7.645}, "sites": [["Ba", "4a", 0, 0.2064, 0], ["Sr", "4a", 0, 0.0351, 0.3307], ["Mg", "4a", 0, 0.4073, 0.1768], ["As", "4a", 0, 0.442, 0.5344], ["P", "4a", 0, 0.1624, 0.5974]], "relaxed_in": "r²SCAN+rVV10", "starting_structure": "a calculated one from the Open Quantum Materials Database"}, "values": {"net_doping_per_cm3": [1e+18, 1e+19, 1e+20, 1e+21], "seebeck_coefficient_microvolt_per_K": {"300 K": [-396, -207, -67, null], "600 K": [-489, -294, -123, -55], "900 K": [-548, -352, -172, -81]}, "seebeck_coefficient_with_scattering_by_density_of_states_microvolt_per_K": {"300 K": [-346, -162, -37, null], "600 K": [-434, -241, -75, 31], "900 K": [-485, -289, -108, 19]}, "seebeck_coefficient_by_axis_microvolt_per_K": {"a": {"300 K": [-396, -207, -67, null], "600 K": [-490, -295, -125, -49], "900 K": [-549, -353, -172, -73]}, "b": {"300 K": [-394, -205, -63, null], "600 K": [-483, -288, -114, -30], "900 K": [-534, -337, -152, -55]}, "c": {"300 K": [-396, -207, -66, null], "600 K": [-490, -295, -125, -81], "900 K": [-555, -359, -183, -115]}}, "conductivity_over_relaxation_time_1e18_per_ohm_m_s": {"300 K": [0.075, 0.74, 6.7, null], "600 K": [0.07, 0.69, 6.4, 39], "900 K": [0.064, 0.64, 6.0, 38]}, "conductivity_over_relaxation_time_by_axis_1e18_per_ohm_m_s": {"a": {"300 K": [0.15, 1.5, 14, null], "600 K": [0.14, 1.4, 13, 81], "900 K": [0.13, 1.3, 12, 77]}, "b": {"300 K": [0.031, 0.31, 2.7, null], "600 K": [0.028, 0.28, 2.5, 8.8], "900 K": [0.025, 0.25, 2.2, 8.9]}, "c": {"300 K": [0.04, 0.39, 3.6, null], "600 K": [0.037, 0.37, 3.4, 27], "900 K": [0.035, 0.34, 3.3, 27]}}, "undoped_seebeck_coefficient_microvolt_per_K": {"900 K": -344}, "undoped_seebeck_coefficient_with_scattering_by_density_of_states_microvolt_per_K": {"900 K": -709}, "undoped_seebeck_coefficient_by_axis_microvolt_per_K": {"a": {"900 K": -484}, "b": {"900 K": -297}, "c": {"900 K": 2}}, "undoped_conductivity_over_relaxation_time_1e18_per_ohm_m_s": {"900 K": 0.00052}, "undoped_conductivity_over_relaxation_time_by_axis_1e18_per_ohm_m_s": {"a": {"900 K": 0.00099}, "b": {"900 K": 0.00021}, "c": {"900 K": 0.00037}}, "undoped_carriers_of_each_sign_per_cm3": {"900 K": 5600000000000000.0}, "fermi_level_above_the_conduction_band_bottom_eV": {"300 K": [-0.05, 0.02, 0.15, null], "600 K": [-0.16, -0.04, 0.14, 0.5], "900 K": [-0.3, -0.12, 0.1, 0.48]}, "conductivity_mass_in_electron_masses": {"300 K": [0.38, 0.38, 0.42, null], "600 K": [0.4, 0.41, 0.44, 0.72], "900 K": [0.44, 0.44, 0.47, 0.75]}, "seebeck_mass_in_electron_masses": {"300 K": [0.47, 0.47, 0.49, null], "600 K": [0.48, 0.49, 0.5, 0.93], "900 K": [0.51, 0.51, 0.54, 0.94]}, "highest_power_factor_over_relaxation_time_1e10_W_per_m_K2_s": {"300 K": 3.6, "600 K": 12, "900 K": 25}, "doping_at_that_power_factor_per_cm3": {"300 K": 3e+19, "600 K": 1e+21, "900 K": 1e+21}, "seebeck_coefficient_at_that_power_factor_microvolt_per_K": {"300 K": -133, "600 K": -55, "900 K": -81}, "with_a_coefficient_of_at_least_100_microvolt_per_K": {"highest_power_factor_over_relaxation_time_1e10_W_per_m_K2_s": {"600 K": 9.8, "900 K": 19}, "doping_at_that_power_factor_per_cm3": {"600 K": 8e+19, "900 K": 4e+20}, "seebeck_coefficient_at_that_power_factor_microvolt_per_K": {"600 K": -135, "900 K": -101}}, "gap_of_these_bands_eV": 1.5}, "ground_state": {"method": "r²SCAN+rVV10", "program": "dft", "energy_above_hull_meV_per_atom": 0, "magnetic_order": "none"}, "notes_on_the_results": {"notes": ["The bands are r²SCAN's, corrected by a fit to HSE06's own levels at 54 k-points. Near the edges the fit misses a point that is left out of it by about 6 meV, on average.", "The bands have a gap of 1.50 eV, against a gap of 1.23 eV in r²SCAN with spin–orbit coupling.", "Within 0.3 eV of their bottom, the conduction bands have minima at the zone-boundary point k = (0, 1, 0) (one valley). Here k is in the reciprocal axes of the conventional cell. Valleys with a barrier of under 15 meV between them count as one. Where two bands cross, the interpolation can make the crossing look like a valley.", "The sums count the calculated bands' states within 1.2 eV of the band edges, with BoltzTraP2's limit on the Fermi function's argument (fd._FD_XMAX) set to 60. For the second set, our script finds the mean squared velocity at each energy in bins of 0.005 meV, on up to eight randomly shifted k-meshes.", "BoltzTraP2 interpolated the bands from 309 k-points that symmetry leaves distinct, and misses further points near the edges by about 2 meV. The crystal's lattice planes lie up to 8.6 Å apart, so each k-point near a band edge was put on a line of 16 across the zone, at right angles to those planes. As a check, the sums were repeated with lines of half as many, and with a Fourier series that is smoother from one line to the next, each time with other random shifts. That changes the given tables of Seebeck coefficients and conductivities by 2% or less, with a coefficient's size taken as at least 86 μV/K and at most 500.", "The undoped values hang on the gap, and the coefficient above all on the assumption that electrons and holes have the same relaxation time. At 900 K they hold only for a perfect crystal, since a real one's defects can outnumber so few carriers. At 300 and 600 K so few carriers cross the gap that they aren't given.", "A null Seebeck coefficient at one doping is where the Fermi level would lie over 0.5 eV beyond the gap, which wasn't calculated.", "The highest power factor is sought among the dopings of 10¹⁷ to 10²¹ per cm³ that give the coefficient the carriers' own sign, and leave the Fermi level within 0.5 eV of the gap. At 600 and 900 K it is still rising at one of those limits. At 600 and 900 K its coefficient is under 100 μV/K in size, so the carriers' own conduction of heat would leave a poor thermoelectric."]}, "run_times": {"this_property": ["r²SCAN single point, 2 runs (10 atoms): 9 s (45 k-points) and 21 s (160 k-points) on 4 vCPUs (AMD EPYC).", "r²SCAN single point with band energies, 2 runs (10 atoms, 45 k-points): 13 s (bands at 8 k-points) and 21 s (bands at 62 k-points) on 4 vCPUs (AMD EPYC).", "r²SCAN+SOC single point with band energies, 6 runs (10 atoms, 45 k-points): from 10 s (bands at 12 k-points) to 41 s (bands at 80 k-points) on 16 vCPUs, summing to 2.4 min.", "Gaussian-process model of a hybrid's correction to the bands, 4 runs: 1 to 3 s each on 4 vCPUs (AMD EPYC), summing to 7 s.", "HSE06+SOC single point with band energies, 4 runs (10 atoms, 36 k-points, light settings): from 3.4 min to 5.9 min (both of those: bands at 9 k-points) on 16 vCPUs (Intel Xeon), summing to 18 min.", "r²SCAN+SOC single point with band energies (10 atoms, 45 k-points, bands at 127 k-points): 2.1 min on 16 vCPUs (Intel Xeon).", "BoltzTraP2, band interpolation and Boltzmann transport, 3 runs (10 atoms, 18 bands): from 29 s to 39 s (both of those: 309 irreducible k-points) on 4 vCPUs (AMD EPYC), summing to 1.7 min.", "BoltzTraP2, band interpolation and search for valleys (10 atoms, 18 bands, 188 irreducible k-points): 7 s on 4 vCPUs (AMD EPYC).", "Together these used 6.1 vCPU-hours."]}}